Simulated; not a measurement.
{"formula": "LiAsF6·3H2O", "space_group": "P6_3mc", "property": "infrared spectrum", "method": {"name": "r²SCAN+rVV10, from the harmonic vibrations at Γ and the Born charges, with the response to a field in r²SCAN", "program": "dft", "known_error": "In our tests of r²SCAN on 200 measured infrared and Raman lines of 41 crystals, half of the frequencies were within 1.6% and nine in ten within 7%, soft ones worst, but no intensity was compared with a measurement."}, "notes": ["By symmetry, the optical modes are 17E2, seen in Raman spectra alone; 10A1 + 16E1, seen in both Raman and infrared spectra; and 6A2 + 11B1 + 6B2, seen in neither.", "Only a few kinds of bond are examined in naming a mode's motion, so it may also stretch others.", "The lines are at their harmonic, transverse frequencies. Stability away from Γ wasn't calculated. Intensities are areas, averaged over directions and for a mole of the formula as it's written. A relative one has the largest as 100, and is null where symmetry forbids the line. Brackets give the direction of the field that is absorbed. Only the main shares of the kinetic energy are given.", "Harmonic stretches of bonds to H lie several per cent above the real ones.", "The remaining notes are on the crystal's structure and ground state.", "The gap in r²SCAN+rVV10 is typically 20 to 30% too narrow, by our tests."], "caution": "Some of these results are doubtful; see the notes after them.", "values": {"infrared_active_lines": 26, "strongest_line_cm-1": 428, "its_intensity_km_per_mol": 1145, "total_intensity_km_per_mol": 6084, "highest_polar_longitudinal_frequency_cm-1": 3809, "lines": [{"frequency_cm-1": 43, "symmetry": "E2", "relative_intensity": null, "raman_active": true, "kinetic_energy": "F 93%", "motion": "turns AsF₆ groups"}, {"frequency_cm-1": 45, "symmetry": "B1", "relative_intensity": null, "raman_active": false, "kinetic_energy": "F 60%, As 39%", "motion": "shifts AsF₆ groups"}, {"frequency_cm-1": 53, "symmetry": "A2", "relative_intensity": null, "raman_active": false, "kinetic_energy": "O 44%, F 32%, H 24%", "motion": "shifts H₂O groups"}, {"frequency_cm-1": 71, "symmetry": "E1 (⊥ c)", "relative_intensity": 0, "raman_active": true, "kinetic_energy": "F 98%", "motion": "turns AsF₆ groups"}, {"frequency_cm-1": 71, "symmetry": "B2", "relative_intensity": null, "raman_active": false, "kinetic_energy": "F 63%, H 22%", "motion": "turns AsF₆ groups"}, {"frequency_cm-1": 82, "symmetry": "A1 (∥ c)", "relative_intensity": 2, "raman_active": true, "kinetic_energy": "O 59%, F 15%", "motion": "shifts H₂O groups"}, {"frequency_cm-1": 83, "symmetry": "E2", "relative_intensity": null, "raman_active": true, "kinetic_energy": "F 57%, As 41%", "motion": "shifts AsF₆ groups"}, {"frequency_cm-1": 131, "symmetry": "E1 (⊥ c)", "relative_intensity": 6, "raman_active": true, "kinetic_energy": "O 55%", "motion": "shifts H₂O groups"}, {"frequency_cm-1": 132, "symmetry": "B2", "relative_intensity": null, "raman_active": false, "kinetic_energy": "F 38%, O 33%, H 29%"}, {"frequency_cm-1": 138, "symmetry": "A2", "relative_intensity": null, "raman_active": false, "kinetic_energy": "F 70%, O 16%", "motion": "turns AsF₆ groups"}, {"frequency_cm-1": 161, "symmetry": "E2", "relative_intensity": null, "raman_active": true, "kinetic_energy": "O 57%, H 34%", "motion": "shifts H₂O groups"}, {"frequency_cm-1": 165, "symmetry": "E1 (⊥ c)", "relative_intensity": 14, "raman_active": true, "kinetic_energy": "O 62%, H 31%", "motion": "shifts H₂O groups"}, {"frequency_cm-1": 170, "symmetry": "E1 (⊥ c)", "relative_intensity": 3, "raman_active": true, "kinetic_energy": "O 68%, H 22%", "motion": "shifts H₂O groups"}, {"frequency_cm-1": 188, "symmetry": "E2", "relative_intensity": null, "raman_active": true, "kinetic_energy": "O 76%", "motion": "shifts H₂O groups"}, {"frequency_cm-1": 222, "symmetry": "E2", "relative_intensity": null, "raman_active": true, "kinetic_energy": "F 49%, O 40%"}, {"frequency_cm-1": 238, "symmetry": "E1 (⊥ c)", "relative_intensity": 0, "raman_active": true, "kinetic_energy": "F 98%", "motion": "bends AsF₆ groups"}, {"frequency_cm-1": 241, "symmetry": "A2", "relative_intensity": null, "raman_active": false, "kinetic_energy": "H 43%, F 29%, O 28%"}, {"frequency_cm-1": 246, "symmetry": "B1", "relative_intensity": null, "raman_active": false, "kinetic_energy": "O 92%", "motion": "shifts H₂O groups"}, {"frequency_cm-1": 250, "symmetry": "E2", "relative_intensity": null, "raman_active": true, "kinetic_energy": "F 52%, O 40%"}, {"frequency_cm-1": 263, "symmetry": "B2", "relative_intensity": null, "raman_active": false, "kinetic_energy": "F 91%", "motion": "bends AsF₆ groups"}, {"frequency_cm-1": 265, "symmetry": "A2", "relative_intensity": null, "raman_active": false, "kinetic_energy": "F 69%, H 26%", "motion": "bends AsF₆ groups"}, {"frequency_cm-1": 291, "symmetry": "B1", "relative_intensity": null, "raman_active": false, "kinetic_energy": "O 86%", "motion": "shifts H₂O groups"}, {"frequency_cm-1": 293, "symmetry": "B2", "relative_intensity": null, "raman_active": false, "kinetic_energy": "H 51%, O 41%", "motion": "turns H₂O groups"}, {"frequency_cm-1": 296, "symmetry": "E2", "relative_intensity": null, "raman_active": true, "kinetic_energy": "Li 66%, O 17%, H 16%"}, {"frequency_cm-1": 315, "symmetry": "A1 (∥ c)", "relative_intensity": 4, "raman_active": true, "kinetic_energy": "O 86%", "motion": "shifts H₂O groups"}, {"frequency_cm-1": 323, "symmetry": "E1 (⊥ c)", "relative_intensity": 14, "raman_active": true, "kinetic_energy": "O 46%, H 25%"}, {"frequency_cm-1": 338, "symmetry": "A1 (∥ c)", "relative_intensity": 2, "raman_active": true, "kinetic_energy": "Li 84%"}, {"frequency_cm-1": 351, "symmetry": "B2", "relative_intensity": null, "raman_active": false, "kinetic_energy": "H 97%", "motion": "turns H₂O groups"}, {"frequency_cm-1": 353, "symmetry": "A1 (∥ c)", "relative_intensity": 1, "raman_active": true, "kinetic_energy": "F 97%", "motion": "bends AsF₆ groups"}, {"frequency_cm-1": 355, "symmetry": "B1", "relative_intensity": null, "raman_active": false, "kinetic_energy": "F 99%", "motion": "bends AsF₆ groups"}, {"frequency_cm-1": 365, "symmetry": "E2", "relative_intensity": null, "raman_active": true, "kinetic_energy": "F 93%", "motion": "bends AsF₆ groups"}, {"frequency_cm-1": 368, "symmetry": "A1 (∥ c)", "relative_intensity": 36, "raman_active": true, "kinetic_energy": "F 61%, As 28%", "motion": "bends AsF₆ groups"}, {"frequency_cm-1": 368, "symmetry": "E1 (⊥ c)", "relative_intensity": 5, "raman_active": true, "kinetic_energy": "F 89%", "motion": "bends AsF₆ groups"}, {"frequency_cm-1": 373, "symmetry": "B1", "relative_intensity": null, "raman_active": false, "kinetic_energy": "F 66%, As 31%", "motion": "bends AsF₆ groups"}, {"frequency_cm-1": 378, "symmetry": "E1 (⊥ c)", "relative_intensity": 28, "raman_active": true, "kinetic_energy": "F 53%, As 26%", "motion": "bends AsF₆ groups"}, {"frequency_cm-1": 388, "symmetry": "E2", "relative_intensity": null, "raman_active": true, "kinetic_energy": "H 70%", "motion": "turns H₂O groups"}, {"frequency_cm-1": 394, "symmetry": "E2", "relative_intensity": null, "raman_active": true, "kinetic_energy": "F 63%, As 24%", "motion": "bends AsF₆ groups"}, {"frequency_cm-1": 397, "symmetry": "E1 (⊥ c)", "relative_intensity": 4, "raman_active": true, "kinetic_energy": "H 83%", "motion": "turns H₂O groups"}, {"frequency_cm-1": 416, "symmetry": "E2", "relative_intensity": null, "raman_active": true, "kinetic_energy": "H 60%, O 19%", "motion": "turns H₂O groups"}, {"frequency_cm-1": 428, "symmetry": "A1 (∥ c)", "relative_intensity": 100, "raman_active": true, "kinetic_energy": "H 78%", "motion": "turns H₂O groups"}, {"frequency_cm-1": 516, "symmetry": "B1", "relative_intensity": null, "raman_active": false, "kinetic_energy": "Li 96%"}, {"frequency_cm-1": 533, "symmetry": "E1 (⊥ c)", "relative_intensity": 57, "raman_active": true, "kinetic_energy": "F 34%, Li 31%, H 24%"}, {"frequency_cm-1": 555, "symmetry": "E1 (⊥ c)", "relative_intensity": 26, "raman_active": true, "kinetic_energy": "F 72%", "motion": "stretches As–F antisymmetrically"}, {"frequency_cm-1": 573, "symmetry": "E2", "relative_intensity": null, "raman_active": true, "kinetic_energy": "F 88%", "motion": "stretches As–F antisymmetrically"}, {"frequency_cm-1": 598, "symmetry": "A2", "relative_intensity": null, "raman_active": false, "kinetic_energy": "H 100%", "motion": "turns H₂O groups"}, {"frequency_cm-1": 628, "symmetry": "B1", "relative_intensity": null, "raman_active": false, "kinetic_energy": "H 53%, F 33%", "motion": "turns H₂O groups"}, {"frequency_cm-1": 654, "symmetry": "E2", "relative_intensity": null, "raman_active": true, "kinetic_energy": "H 80%", "motion": "turns H₂O groups"}, {"frequency_cm-1": 655, "symmetry": "E1 (⊥ c)", "relative_intensity": 0, "raman_active": true, "kinetic_energy": "H 80%, F 16%", "motion": "turns H₂O groups"}, {"frequency_cm-1": 655, "symmetry": "A1 (∥ c)", "relative_intensity": 10, "raman_active": true, "kinetic_energy": "F 86%", "motion": "stretches As–F"}, {"frequency_cm-1": 662, "symmetry": "B1", "relative_intensity": null, "raman_active": false, "kinetic_energy": "F 97%", "motion": "stretches As–F symmetrically"}, {"frequency_cm-1": 676, "symmetry": "A1 (∥ c)", "relative_intensity": 9, "raman_active": true, "kinetic_energy": "F 85%", "motion": "stretches As–F"}, {"frequency_cm-1": 695, "symmetry": "E2", "relative_intensity": null, "raman_active": true, "kinetic_energy": "F 65%, As 29%", "motion": "stretches As–F antisymmetrically"}, {"frequency_cm-1": 705, "symmetry": "E1 (⊥ c)", "relative_intensity": 15, "raman_active": true, "kinetic_energy": "F 56%, As 27%", "motion": "stretches As–F antisymmetrically"}, {"frequency_cm-1": 719, "symmetry": "B1", "relative_intensity": null, "raman_active": false, "kinetic_energy": "F 41%, H 37%, As 19%", "motion": "stretches As–F antisymmetrically"}, {"frequency_cm-1": 1603, "symmetry": "E1 (⊥ c)", "relative_intensity": 59, "raman_active": true, "kinetic_energy": "H 92%", "motion": "bends H₂O groups"}, {"frequency_cm-1": 1614, "symmetry": "E2", "relative_intensity": null, "raman_active": true, "kinetic_energy": "H 92%", "motion": "bends H₂O groups"}, {"frequency_cm-1": 1632, "symmetry": "A1 (∥ c)", "relative_intensity": 3, "raman_active": true, "kinetic_energy": "H 93%", "motion": "bends H₂O groups"}, {"frequency_cm-1": 1685, "symmetry": "B1", "relative_intensity": null, "raman_active": false, "kinetic_energy": "H 93%", "motion": "bends H₂O groups"}, {"frequency_cm-1": 3727, "symmetry": "E2", "relative_intensity": null, "raman_active": true, "kinetic_energy": "H 96%", "motion": "stretches O–H symmetrically"}, {"frequency_cm-1": 3730, "symmetry": "B1", "relative_intensity": null, "raman_active": false, "kinetic_energy": "H 96%", "motion": "stretches O–H symmetrically"}, {"frequency_cm-1": 3732, "symmetry": "E1 (⊥ c)", "relative_intensity": 35, "raman_active": true, "kinetic_energy": "H 96%", "motion": "stretches O–H symmetrically"}, {"frequency_cm-1": 3750, "symmetry": "A1 (∥ c)", "relative_intensity": 2, "raman_active": true, "kinetic_energy": "H 96%", "motion": "stretches O–H symmetrically"}, {"frequency_cm-1": 3793, "symmetry": "A2", "relative_intensity": null, "raman_active": false, "kinetic_energy": "H 93%", "motion": "stretches O–H antisymmetrically"}, {"frequency_cm-1": 3796, "symmetry": "B2", "relative_intensity": null, "raman_active": false, "kinetic_energy": "H 93%", "motion": "stretches O–H antisymmetrically"}, {"frequency_cm-1": 3797, "symmetry": "E1 (⊥ c)", "relative_intensity": 94, "raman_active": true, "kinetic_energy": "H 93%", "motion": "stretches O–H antisymmetrically"}, {"frequency_cm-1": 3804, "symmetry": "E2", "relative_intensity": null, "raman_active": true, "kinetic_energy": "H 93%", "motion": "stretches O–H antisymmetrically"}]}, "structure": {"cell": {"a": 8.269, "c": 5.285}, "sites": [["Li", "2a", 0, 0, -0.0043], ["H", "12d", 0.0597, 0.3049, 0.2399], ["As", "2b", "1/3", "2/3", 0.8844], ["O", "6c", 0.1115, 0.8885, 0.2461], ["F", "6c", 0.2338, 0.7662, 0.6971], ["F", "6c", 0.4328, 0.5672, 0.076]], "relaxed_in": "r²SCAN+rVV10", "starting_structure": "a calculated one from the Materials Project"}, "ground_state": {"method": "r²SCAN+rVV10", "program": "dft", "energy_above_hull_meV_per_atom": 0, "magnetic_order": "none"}, "notes_on_the_results": {"notes": ["The second strongest line, at 3797 cm⁻¹, is 94% as strong as the strongest, so a small error could make them change places.", "The Born charges, as means over directions and each element's atoms, are 1.07 for Li, 0.46 for H, 3.90 for As, −0.84 for O and −0.87 for F. A line's dipole needn't follow from the mean Born charges, since their principal values run from −1.31 to −0.60 for F."]}, "run_times": {"this_property": ["r²SCAN+rVV10 finite-difference Γ-point phonons with their ground state (34 atoms, 45 k-points): 1.9 min on 16 vCPUs (AMD EPYC).", "r²SCAN DFPT permittivity and Born charges with their ground state (34 atoms, 45 k-points, further k-points of its own for the field's response): 27 s on 16 vCPUs (AMD EPYC).", "Together these used 38 vCPU-minutes."]}}